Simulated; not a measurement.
{"formula": "AcMoO3", "space_group": "Imma", "property": "band gap", "method": {"name": "HSE06, without phonons or spin–orbit coupling", "program": "dft", "known_error": "In our one test on a magnet of a 4d or 5d metal HSE06's gap was about 2 eV wider than the measured one, and in 44 magnetic insulators of 3d metals it missed by 0.7 eV on average."}, "notes": ["Excitations within a partly filled d shell can absorb light far below this gap.", "Spin–orbit coupling, which is left out, may change this gap.", "An atomic sphere holds only a third to three quarters of a 4d or 5d ion's spin.", "Coordinates of k are in the reciprocal axes of the conventional cell.", "The remaining notes are on the crystal's structure and ground state.", "The gap in r²SCAN+U may be too narrow, but a U on Mo or W can also open a gap in a crystal that is really a metal.", "r²SCAN+U can choose the wrong magnetic order, or give one to a crystal that really has none."], "caution": "Some of these results are doubtful; see the notes after them.", "values": {"band_gap_eV": 2.86, "gap_type": "indirect", "valence_top_at": "zone-boundary point k = (0.5, 0, 0.5)", "conduction_bottom_at": "Γ", "least_direct_gap_eV": 3.12, "least_direct_gap_at": "zone-boundary point k = (0.5, 0, 0.5)", "band_gap_with_spin_orbit_eV": null, "sizes_of_the_largest_moments_within_atomic_spheres_μB": {"Mo": 1.6}}, "structure": {"cell": {"a": 5.772, "b": 8.23, "c": 5.904}, "sites": [["Ac", "4e", 0, 0.25, 0.4894], ["Mo", "4a", 0, 0, 0], ["O", "4e", 0, 0.25, 0.9109], ["O", "8g", 0.25, 0.0524, 0.25]], "relaxed_in": "r²SCAN+U (U = 2.7 eV on Mo)", "starting_structure": "a calculated one from the Alexandria database"}, "ground_state": {"method": "r²SCAN+U", "program": "dft", "energy_above_hull_meV_per_atom": 9, "band_gap_eV": 3.0, "band_gap_with_spin_orbit_eV": 2.98, "magnetic_order": "antiferromagnetic"}, "notes_on_the_results": {"notes": ["HSE06 can hold up moments and open a false gap in a compound of a 4d or 5d metal that is really a metal, as many ruthenates and molybdates are.", "HSE06 with spin–orbit coupling isn't set up here for magnets. The change that the coupling makes in r²SCAN+U would leave a gap of 2.84 eV, but what it does to this partly filled shell there needn't hold in HSE06.", "The remaining notes are on the crystal's structure and ground state.", "The crystal lies 9 meV per atom above another structure of this formula, one built by analogy in space group Pnma."]}, "run_times": {"this_property": ["HSE06 single point with band energies (10 atoms, 48 k-points, bands at 4 k-points, spin-polarised): 48 s on 16 vCPUs (Intel Xeon).", "PBEsol+U single point (10 atoms, 16 k-points, spin-polarised): 8 s on 4 vCPUs (Intel Xeon).", "HSE06 single point (10 atoms, 48 k-points, spin-polarised): 40 s on 16 vCPUs (Intel Xeon).", "Together these used 24 vCPU-minutes."]}}